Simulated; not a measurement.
{"formula": "CaSi(PO4)2", "space_group": "P-3", "property": "effective masses", "method": {"name": "r²SCAN without spin–orbit coupling or phonons, as the bare bands' conductivity masses, averaged over each edge's carriers at 300 K", "program": "The DFT code and BoltzTraP2 26.3.1", "known_error": "In our tests against HSE06 with spin–orbit coupling, r²SCAN's mean masses were 8% off for the electrons of 12 semiconductors and 13% off for the holes of nine, which were mostly too light."}, "notes": ["A carrier's mass is the harmonic mean over directions.", "The distance to the next band is the least at one k-point, among the states within 0.1 eV of the edge.", "The remaining notes are on the crystal's structure and ground state.", "The gap in r²SCAN is typically 20 to 30% too narrow, by our tests."], "values": {"electron_mass_mₑ": 0.52, "electron_masses_by_direction_mₑ": {"in the ab plane": 0.53, "along c": 0.51}, "electron_density_of_states_mass_mₑ": 0.51, "effective_density_of_conduction_states_at_300_K_per_cm3": 9.1e+18, "conduction_bottom_at": "Γ", "distance_to_the_next_conduction_band_eV": 0.49, "hole_mass_mₑ": 2.8, "hole_masses_by_direction_mₑ": {"in the ab plane": 3.3, "along c": 2.1}, "hole_density_of_states_mass_mₑ": 6.3, "effective_density_of_valence_states_at_300_K_per_cm3": 3.9e+20, "valence_top_at": "A", "distance_to_the_next_valence_band_eV": 0.0}, "structure": {"cell": {"a": 4.666, "c": 6.802}, "sites": [["Ca", "1a", 0, 0, 0], ["Si", "1b", 0, 0, 0.5], ["P", "2d", "1/3", "2/3", 0.2708], ["O", "2d", "1/3", "2/3", 0.0497], ["O", "6g", 0.0589, 0.3258, 0.3435]], "relaxed_in": "r²SCAN", "starting_structure": "a calculated one from the Alexandria database"}, "ground_state": {"method": "r²SCAN", "program": "dft", "energy_above_hull_meV_per_atom": 54, "magnetic_order": "none"}, "notes_on_the_results": {"notes": ["Two bands meet at the valence top, to within 5 meV."]}, "run_times": {"this_property": ["r²SCAN single point with band energies (12 atoms, 81 k-points, bands at 68 k-points): 11 s on 4 vCPUs (AMD EPYC).", "r²SCAN single point with band energies, 4 runs (12 atoms, 81 k-points): from 6 s (bands at 260 k-points) to 8 s (bands at 320 k-points) on 16 vCPUs (AMD EPYC), summing to 28 s.", "BoltzTraP2, band interpolation and Boltzmann transport (12 atoms, 6 bands, 588 irreducible k-points): 10 s on 4 vCPUs (AMD EPYC).", "Together these used 8.9 vCPU-minutes."]}}